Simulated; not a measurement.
{"formula": "SrRuZn3", "space_group": "Pm-3m", "property": "relaxed structure and formation energy", "method": {"name": "r²SCAN", "program": "dft", "known_error": "On alloys and other crystals with few anions or none in our tests, it missed measured formation enthalpies by 0.05 eV per atom and volumes by 1.5% on average. Its competing phases and elements may have used any of our builds. Put on one zero, their energies agreed within 0.13 meV per atom in nine of ten, but about one magnetic run in fifty ended in another state."}, "notes": ["A learned potential took the relaxation's first steps, and DFT finished it. No distortion of lower symmetry was looked for, except any that an order of spins or orbitals brings, so the crystal may be unstable against one.", "The hull is built from a list of measured and predicted phases of these elements, in the same method. Most of those were relaxed by a learned potential and then loosely by DFT, which in a few left the potential's cell as it was.", "In our tests the cohesive energies of 22 transition metals missed by 0.4 eV per atom on average, and a compound carries its elements' errors in proportion.", "The states at the Fermi level are averaged over about 0.1 eV.", "The formation energy is relative to fcc Sr (ferromagnetic in r²SCAN, unlike the real metal; the moments lower that metal by about 8 meV per Sr atom), hcp Ru and hcp Zn.", "Our list of phases has no other structure of this formula, so none was compared."], "values": {"formation_energy_eV_per_atom": -0.133, "energy_above_hull_meV_per_atom": 69, "cohesive_energy_eV_per_atom": 2.63, "band_gap_eV": 0.0, "states_at_fermi_level_per_eV_per_atom": 0.35, "unenhanced_sommerfeld_coefficient_mJ_per_K2_per_mol_of_atoms": 0.83, "density_g_per_cm3": 5.81, "volume_Å3_per_atom": 22.0, "magnetic_order": "none", "dimensions_of_bonding": 3, "is_polar": false, "nearest_neighbours_Å": {"Ru–Zn": 2.4, "Sr–Zn": 3.39}, "neighbours": {"Sr": "12 Zn at 3.39 Å [cuboctahedron]", "Ru": "6 Zn at 2.40 Å [octahedron]", "Zn": "2 Ru at 2.40 Å (180° apart), 4 Sr at 3.39 Å and 8 Zn at 3.39 Å"}, "lowest_mixture_of_other_formulas": [{"formula": "SrZn5", "space_group": "Pnma", "share_of_atoms": 0.4, "formation_energy_eV_per_atom": -0.26, "structure_is_from": "the Materials Project"}, {"formula": "SrZn2", "space_group": "Imma", "share_of_atoms": 0.4, "formation_energy_eV_per_atom": -0.246, "structure_is_from": "the Materials Project"}, {"formula": "Ru", "share_of_atoms": 0.2}], "energy_above_that_mixture_meV_per_atom": 69}, "structure": {"cell": {"a": 4.791}, "sites": [["Sr", "1a", 0, 0, 0], ["Ru", "1b", 0.5, 0.5, 0.5], ["Zn", "3c", 0, 0.5, 0.5]], "relaxed_in": "r²SCAN", "before_relaxation": {"source": "a calculated one from the Alexandria database", "space_group": "Pm-3m", "cell": {"a": 4.852}, "sites": [["Sr", "1a", 0, 0, 0], ["Ru", "1b", 0.5, 0.5, 0.5], ["Zn", "3c", 0, 0.5, 0.5]]}}, "notes_on_the_results": {"notes": ["No lower state came from starting with parallel or opposed spins."]}, "run_times": {"relaxation_and_ground_state": ["The learned potential PET-MAD, first guess at the structure, which DFT may not use (5 atoms): 13 s on 4 vCPUs (AMD EPYC).", "r²SCAN single point, 10 runs: from 3 s (5 atoms, 500 k-points, light settings) to 25 s (10 atoms, 216 k-points, spin-polarised, light settings) on 4 vCPUs, summing to 1.8 min.", "r²SCAN relaxation (5 atoms, 500 k-points, 4 steps): 5 s on 4 vCPUs (AMD EPYC).", "r²SCAN single point with band energies (5 atoms, 500 k-points, bands at 85 k-points): 10 s on 4 vCPUs (Intel Xeon).", "Together these used 9.0 vCPU-minutes."]}}